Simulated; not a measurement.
{"material": "amorphous C₅₈H₃₇Si₅ at 2.459 g/cm³", "nominal_atomic_percent": {"C": 58.0, "H": 37.0, "Si": 5.0}, "how_its_cells_were_made": "Learned potentials (NEPs) cooled 6 melts of about 135 atoms (starting temperature 4000 K) at 8.8 to 35 K/ps, at the stated density. Of several coolings of each, the amorphous one of lowest energy was annealed by the learned potential PET-MAD. The amorphous ones were 6 from NEP89. VASP, in r²SCAN+rVV10 without spin, then relaxed each glass's atoms at 0 K. Springs hindered gas molecules from forming while it was hot. The density is an input. So fast a quench leaves far more dangling bonds than a real film has, and the composition may really crystallise or unmix.", "cell": "Number 2 of 6. One cell's values scatter about the glass's.", "atoms_in_the_cell": {"C": 79, "H": 50, "Si": 7}, "structure": {"method": "A learned potential's quench, last relaxed in r²SCAN+rVV10 by our DFT code.", "cubic_cell_side_angstrom": 9.312, "positions_angstrom": {"C": [[3.0, 2.42, 2.18], [4.17, 6.5, 8.08], [1.86, 3.57, 4.48], [1.83, 6.28, 3.0], [6.2, 4.88, 2.65], [8.11, 1.62, 8.91], [6.87, 8.56, 5.44], [2.05, 8.71, 6.57], [1.66, 1.56, 5.71], [8.95, 4.82, 1.65], [5.85, 8.8, 1.12], [6.8, 5.08, 4.06], [8.79, 4.82, 5.35], [6.41, 4.18, 5.23], [5.63, 8.66, 6.34], [7.69, 4.18, 6.22], [7.65, 0.85, 7.72], [6.11, 3.41, 2.13], [4.15, 3.95, 8.12], [8.47, 3.44, 1.38], [8.21, 4.56, 4.0], [2.22, 9.29, 2.85], [2.86, 6.54, 8.81], [8.93, 5.31, 3.01], [4.01, 4.81, 4.81], [3.2, 2.88, 0.76], [0.89, 5.11, 0.93], [1.98, 5.56, 8.13], [4.82, 5.21, 8.49], [1.39, 8.07, 7.58], [1.05, 2.43, 4.79], [0.07, 6.23, 5.18], [1.9, 5.94, 1.66], [2.5, 8.31, 3.96], [0.55, 6.22, 3.68], [3.01, 6.36, 0.93], [9.26, 4.31, 8.04], [1.78, 0.9, 9.22], [9.06, 2.13, 4.34], [1.28, 0.27, 5.78], [2.71, 4.27, 7.75], [3.0, 6.89, 3.63], [8.58, 0.89, 4.7], [2.62, 2.05, 6.73], [7.51, 1.33, 2.09], [6.94, 0.36, 3.04], [5.05, 7.7, 0.61], [0.07, 7.68, 7.59], [5.12, 4.52, 5.85], [6.91, 9.04, 8.32], [4.49, 2.89, 9.29], [5.88, 8.39, 7.77], [8.0, 3.07, 3.81], [3.31, 1.05, 2.77], [5.78, 3.22, 0.68], [4.11, 7.04, 1.46], [9.05, 6.74, 8.67], [0.58, 3.25, 7.54], [7.17, 8.92, 0.44], [5.04, 7.56, 8.58], [4.71, 3.43, 6.8], [4.17, 7.2, 2.8], [2.9, 9.21, 9.13], [2.06, 2.37, 9.21], [2.17, 7.92, 8.82], [1.98, 2.97, 7.8], [5.25, 7.92, 3.41], [7.54, 2.8, 2.38], [0.63, 5.43, 8.79], [6.02, 8.83, 2.56], [3.67, 2.7, 5.97], [7.7, 0.92, 0.83], [7.16, 0.48, 4.53], [6.21, 1.6, 4.87], [3.34, 6.18, 4.92], [6.74, 2.9, 4.61], [0.06, 9.22, 5.23], [7.8, 4.41, 7.73], [3.08, 3.69, 5.02]], "H": [[5.28, 1.41, 4.33], [1.59, 8.08, 4.48], [4.83, 8.02, 6.0], [7.08, 6.64, 6.75], [3.2, 8.74, 4.67], [5.56, 2.8, 7.05], [1.94, 2.62, 2.39], [3.03, 3.95, 0.88], [3.97, 6.58, 7.03], [5.33, 0.43, 0.82], [3.1, 8.9, 6.69], [1.11, 0.7, 8.39], [4.42, 4.71, 3.81], [1.18, 2.76, 0.38], [3.66, 0.16, 8.41], [4.23, 0.67, 2.34], [6.63, 6.18, 0.04], [3.54, 1.25, 3.81], [8.5, 0.57, 7.1], [2.08, 8.74, 1.93], [3.42, 9.18, 0.76], [1.4, 4.15, 0.91], [1.76, 6.02, 7.17], [5.8, 5.12, 8.06], [0.93, 6.34, 5.83], [0.02, 2.53, 6.97], [0.34, 4.22, 5.52], [2.78, 4.46, 6.69], [5.17, 0.33, 6.31], [4.97, 5.22, 0.25], [4.13, 1.93, 5.36], [5.39, 2.9, 2.78], [4.87, 8.46, 4.27], [8.0, 3.13, 6.15], [1.44, 7.86, 0.31], [4.62, 1.93, 8.77], [5.32, 5.43, 6.39], [5.95, 1.6, 5.92], [2.45, 6.09, 5.52], [1.52, 4.28, 3.75], [1.19, 0.66, 0.8], [0.02, 2.76, 1.37], [5.23, 5.34, 2.51], [5.65, 6.59, 5.48], [4.0, 6.85, 5.44], [3.53, 3.14, 2.79], [3.04, 1.21, 7.24], [9.17, 1.78, 8.9], [6.99, 1.43, 7.09], [1.27, 0.47, 3.05]], "Si": [[8.57, 7.55, 3.11], [7.44, 5.92, 1.69], [7.38, 3.26, 9.15], [8.53, 7.8, 5.98], [6.55, 6.97, 4.41], [7.43, 6.14, 8.11], [8.57, 7.72, 0.86]]}}, "density": {"method": "It's an input.", "g_per_cm3": 2.46}, "pressure": {"method": "The static pressure at that density, in r²SCAN+rVV10 by our DFT code.", "known_error": "It was within 1.5 GPa of VASP's in 19 films. It depends on the quench, and isn't a prediction of a deposited film's stress.", "caution": "Some of these results are doubtful; see the notes after them.", "gpa": 22.5, "notes_on_the_results": {"caution": ["At this density the quenched network is strongly compressed, so the values below aren't those of a film that is free of stress."]}}, "thermal_conductivity": {"method": "Calculated by the harmonic theory of Allen and Feldman, in r²SCAN+rVV10 without spin, by our plane-wave PAW DFT code. That relaxed the cell's atoms again at its volume, to 0.003 eV/Å, and found its force constants by perturbation theory, at 500 eV and the k-point (¼, ¼, ¼). They were interpolated to 4×4×4 wavevectors. The long-ranged forces of the Born charges are left out in this cell, where the filled and empty levels at that k-point, which may be a defect's, lie within 0.5 eV, and the levels there are smeared by 0.05 eV. A mode's diffusivity sums its couplings to the others by the heat flux, and we gave that sum's delta function a Gaussian's standard deviation of 2.6 meV, which is four spacings of the lower half of the modes. The modes have Bose–Einstein statistics, and the structure is frozen at every temperature. Anharmonicity, the long free paths of sound waves, any electrons' heat and a film's interfaces are left out.", "known_error": "It failed its check, and can read far too low. For 17 films of silicon nitride, silicon and carbon at room temperature, it gave a median 0.7 of the measured value, and 0.4 to 1.0 for eight in ten. It told them apart no better than one constant does. Hydrogenated silicon came out at a third of the measured value, and a bulk diamond-like carbon at under a tenth. Three carbon films read 0.8 to 1.5 at room temperature, and 0.4 to 0.9 at 100 K.", "cautions": ["Some of these results are doubtful; see the notes after them."], "at_300_k_w_per_m_k": 1.25, "along_x_y_and_z_at_300_k_w_per_m_k": [1.24, 1.23, 1.3], "by_temperature_w_per_m_k": {"100 K": 0.37, "150 K": 0.632, "200 K": 0.87, "250 K": 1.08, "300 K": 1.25, "400 K": 1.52, "500 K": 1.7, "600 K": 1.83}, "notes_on_the_results": {"cautions": ["In this cell, halving or doubling the Gaussian changes the value at 100 K by 18%."]}}, "run_times": ["r²SCAN+rVV10 relaxation, perturbation theory and Allen–Feldman sums in our DFT code (136 atoms): 457 s on 16 vCPUs (AMD EPYC)."]}